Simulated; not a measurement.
{"material": "amorphous SiO₂/largely crystalline HfO₂ with an oxide layer of 75% Sn and 25% Ti", "family": "dipole layers between amorphous silica and largely crystalline hafnia", "design": {"dopant": "Ti", "codopant": "Sn", "share": 75}, "added_cations_1e14_per_cm2": {"Sn": 5.44, "Ti": 1.81}, "method": "Learned potentials made this structure. NEP89 quenched the two films, and PET-MAD relaxed them, and then, with every mass set to 25 u, melted the middle of the stack at 5000 K, held it at 3200 K for 4.5 ps, cooled it to 1400 K in 9 ps and then to 100 K, and relaxed it. r²SCAN at 500 eV (PAW, Γ point, dipole correction) then relaxed it for up to 12 steps, towards 0.12 eV/Å. Atoms tagged 0 stayed where the potentials put them, and those tagged 2 moved as one body. The undoped stacks' and crystalline oxides' values were calculated beforehand in the DFT code, with the same PAW files. A threshold shift is the vacuum step of a blank, which is the same stack with a layer of HfO₂, less this stack's.", "check_against_measurements": "This method missed its check: for six elements, differences between mean shifts were 0.32 V off, where 0.25 was allowed and predicting no change gives 0.44. That supports a large change's direction, and not its size. The other quantities are unchecked. No measured shift was compared for Sn. Measured with Ti alone, in other stacks: about +0.25 V for 1 nm of its oxide (Maeng et al., Applied Physics Letters 96, 082905, 2010).", "limits": "There is no silicon channel, gate metal or fixed charge, and the layer was put at the interface by hand. The potentials have no explicit long-range electrostatics. PET-MAD's energies favour large dipoles more than r²SCAN's do, so it probably exaggerates differences between layers. The slab's free faces can set its gap. The melt's height is fixed by an assumed volume for each oxide, which the added thickness mostly repeats.", "note": "This is one small glass. Its step scatters from glass to glass by 0.6 to 1.2 V, depending on the layer, so only the mean of many is a prediction. A state's shares are as the DFT code divides it among the atoms, and another division would give other shares.", "zero_of_the_shifts": "The blank only adds HfO₂ to HfO₂, which should shift nothing, yet its vacuum step lies 0.26 ± 0.05 V from that of the stack with no layer, for an unknown cause. So the zero of these shifts is unsure by about that much, and those from the blank were mostly more negative than the measured ones. This layer's mean shift is negative from the blank and positive from the stack with no layer, so the calculation doesn't show which way it moves a threshold.", "threshold_shift_of_all_cells_V": {"mean": -0.177, "standard_error": 0.064, "cells": 120, "mean_from_the_stack_with_no_layer": 0.059}, "r2SCAN": {"vacuum_step_hafnia_less_silica_eV": -1.795, "slab_gap_eV": 2.716, "highest_filled_state_shares": {"O": 0.96, "Si": 0.03, "Hf": 0.0, "Sn": 0.0, "Ti": 0.0}, "lowest_empty_state_shares": {"O": 0.55, "Si": 0.02, "Hf": 0.03, "Sn": 0.38, "Ti": 0.02}, "threshold_shift_V": 0.528, "largest_force_left_eV_per_angstrom": 0.077, "dopants": {"Sn": {"effective_coordination_number": 5.5, "oxygen_bond_angstrom": 2.069, "share_of_its_oxygens_on_Si": 0.31, "share_of_its_oxygens_on_Hf": 0.65}, "Ti": {"effective_coordination_number": 4.7, "oxygen_bond_angstrom": 1.901, "share_of_its_oxygens_on_Si": 0.67, "share_of_its_oxygens_on_Hf": 0.33}}, "Si_O_Si_bridges": 40, "oxygens_on_one_Si": 16, "O_O_bonds": 0}, "structure_from_the_learned_potentials": {"cell_angstrom": [10.5, 10.5, 29.0], "elements": "O O Si O O O O O O Si Si O Si Si Si O O O Si O O O Si O O O Si Si O O Si O O O Si O Si O O Si O O O O O Si O Si O Si Si O O Si Si Si O O O O O Si O O O O Si Si O O O O Hf O O Hf Hf O O Hf O O O Hf O O O O O O O O O Hf O O O Hf Hf O O Hf O Hf O O Hf O Hf O Hf O O O Hf O Hf Hf O O O O O Hf Hf O Hf Hf Hf Hf O O O O O O Hf O O O O Hf O O O Sn O Sn O O O O Sn O O O O O O O O Ti Ti Sn O Sn Sn O", "tags": "011110111000001011111011111000010110111000100010011000110110111011010101211221211111222112112222112221111222212121111222221121121111112211222222111111111111111111111111", "positions_angstrom": [[4.499, 5.243, 8.059], [1.903, 2.072, 9.56], [5.284, 2.289, 10.903], [6.909, 7.145, 15.042], [2.293, 5.898, 12.335], [5.368, 9.921, 7.888], [7.498, 4.183, 14.382], [0.016, 0.011, 13.821], [0.08, 5.744, 10.495], [0.792, 3.009, 8.709], [7.914, 2.068, 6.435], [8.447, 5.785, 8.568], [2.76, 0.124, 5.694], [0.438, 2.083, 5.924], [8.984, 6.112, 10.128], [2.792, 8.955, 5.281], [1.191, 3.676, 11.588], [8.969, 7.687, 10.659], [1.552, 5.188, 11.096], [6.747, 7.651, 12.021], [2.333, 8.314, 13.066], [0.823, 3.657, 5.54], [2.584, 6.837, 13.618], [6.112, 1.28, 9.877], [8.435, 9.873, 12.088], [7.757, 5.468, 11.012], [2.679, 0.848, 10.356], [3.788, 9.513, 8.082], [1.086, 4.467, 7.99], [6.609, 2.054, 5.43], [2.963, 7.455, 6.112], [2.747, 5.162, 9.987], [4.731, 3.863, 5.804], [3.321, 10.024, 9.581], [4.347, 5.078, 9.655], [4.02, 1.155, 5.276], [1.866, 3.238, 15.169], [8.924, 7.822, 13.467], [4.083, 6.832, 14.291], [8.201, 5.135, 7.111], [9.337, 1.757, 5.682], [6.716, 5.608, 6.542], [10.032, 1.412, 11.611], [8.079, 3.522, 7.139], [2.84, 0.066, 7.314], [6.01, 0.874, 8.304], [5.229, 6.241, 10.378], [5.057, 2.26, 5.962], [9.622, 5.495, 6.341], [10.231, 2.996, 11.33], [9.319, 0.545, 12.764], [3.342, 8.028, 7.589], [1.396, 0.926, 5.234], [5.08, 5.308, 6.529], [8.452, 7.81, 15.013], [6.334, 6.104, 11.577], [7.493, 1.018, 7.625], [1.49, 6.41, 14.702], [3.684, 0.223, 14.329], [1.676, 6.366, 6.129], [5.018, 3.682, 10.112], [5.267, 6.74, 15.382], [10.01, 3.166, 9.708], [4.261, 6.503, 5.731], [1.853, 0.221, 11.596], [3.939, 2.505, 17.659], [0.707, 5.04, 6.478], [8.26, 8.254, 12.018], [0.707, 1.94, 7.506], [3.879, 1.572, 11.14], [5.08, 1.998, 7.575], [8.45, 1.539, 13.709], [9.017, 4.633, 22.227], [1.752, 7.639, 19.967], [8.976, 7.48, 20.005], [3.765, 2.046, 23.332], [7.265, 2.047, 23.334], [4.986, 7.637, 16.662], [5.514, 5.995, 23.707], [5.647, 8.821, 18.15], [9.177, 6.548, 15.781], [8.97, 2.157, 19.735], [3.379, 3.279, 14.523], [0.818, 6.307, 16.515], [0.261, 8.769, 21.951], [9.018, 3.19, 23.756], [3.765, 8.768, 21.948], [5.394, 2.108, 19.786], [5.715, 2.186, 15.387], [3.769, 6.047, 21.749], [7.388, 7.751, 18.074], [10.488, 5.22, 18.058], [7.259, 8.767, 21.949], [9.01, 9.881, 22.234], [7.263, 6.048, 21.749], [9.01, 0.747, 23.706], [1.878, 5.019, 20.0], [0.197, 6.401, 19.703], [5.513, 9.885, 22.237], [7.269, 3.518, 21.94], [2.014, 3.188, 23.75], [1.887, 8.958, 18.119], [5.594, 10.129, 19.966], [2.074, 10.146, 13.434], [8.962, 4.867, 20.034], [0.265, 6.049, 21.747], [5.518, 4.635, 22.225], [5.514, 0.75, 23.713], [0.262, 7.292, 23.337], [3.746, 8.633, 18.836], [3.763, 7.293, 23.337], [1.909, 10.234, 20.026], [9.009, 8.436, 23.761], [2.262, 2.226, 19.817], [0.343, 1.166, 19.66], [1.399, 9.253, 15.97], [7.26, 6.282, 19.633], [0.263, 2.045, 23.331], [2.013, 5.993, 23.703], [3.767, 3.517, 21.939], [2.013, 0.746, 23.704], [0.261, 0.798, 21.748], [5.454, 10.481, 16.73], [7.203, 1.088, 19.71], [7.26, 7.292, 23.338], [9.022, 10.167, 20.145], [9.103, 3.669, 18.324], [2.013, 9.88, 22.232], [8.968, 8.926, 18.539], [3.515, 6.672, 19.57], [7.488, 10.353, 18.087], [0.411, 2.701, 18.262], [1.814, 4.309, 16.449], [7.228, 5.032, 17.858], [3.771, 0.798, 21.75], [2.013, 8.436, 23.76], [3.724, 0.845, 19.531], [9.245, 3.716, 12.404], [7.26, 0.798, 21.75], [0.265, 3.518, 21.937], [5.51, 8.439, 23.766], [2.017, 4.632, 22.225], [9.014, 5.995, 23.705], [5.516, 3.192, 23.752], [8.749, 9.185, 15.851], [5.495, 3.697, 18.473], [9.062, 1.481, 16.192], [2.209, 3.723, 18.404], [0.467, 3.398, 14.369], [5.93, 4.736, 20.125], [5.583, 5.132, 15.66], [1.749, 1.655, 15.712], [7.119, 1.079, 16.382], [8.991, 4.022, 16.237], [5.642, 5.291, 12.773], [3.902, 4.945, 18.441], [7.128, 2.485, 17.94], [2.999, 0.198, 17.701], [5.909, 2.532, 12.37], [0.072, 10.371, 18.048], [5.504, 7.261, 19.676], [7.682, 5.234, 15.959], [9.11, 3.223, 14.156], [5.448, 3.679, 13.953], [2.349, 6.918, 17.584], [3.849, 1.139, 16.045], [10.476, 0.105, 15.941], [0.033, 7.783, 17.939]]}, "structure_after_r2SCAN": {"cell_angstrom": [10.5, 10.5, 29.0], "elements": "O O Si O O O O O O Si Si O Si Si Si O O O Si O O O Si O O O Si Si O O Si O O O Si O Si O O Si O O O O O Si O Si O Si Si O O Si Si Si O O O O O Si O O O O Si Si O O O O Hf O O Hf Hf O O Hf O O O Hf O O O O O O O O O Hf O O O Hf Hf O O Hf O Hf O O Hf O Hf O Hf O O O Hf O Hf Hf O O O O O Hf Hf O Hf Hf Hf Hf O O O O O O Hf O O O O Hf O O O Sn O Sn O O O O Sn O O O O O O O O Ti Ti Sn O Sn Sn O", "tags": "011110111000001011111011111000010110111000100010011000110110111011010101211221211111222112112222112221111222212121111222221121121111112211222222111111111111111111111111", "positions_angstrom": [[4.499, 5.243, 8.059], [1.888, 2.085, 9.564], [5.217, 2.273, 10.86], [6.746, 7.127, 14.884], [2.248, 5.856, 12.22], [5.368, 9.921, 7.888], [7.319, 4.166, 14.216], [-0.184, -0.02, 13.663], [-0.011, 5.762, 10.484], [0.792, 3.009, 8.709], [7.914, 2.068, 6.435], [8.447, 5.785, 8.568], [2.76, 0.124, 5.694], [0.438, 2.083, 5.924], [8.906, 6.139, 10.109], [2.792, 8.955, 5.281], [1.073, 3.666, 11.522], [8.869, 7.726, 10.571], [1.46, 5.167, 11.013], [6.595, 7.703, 11.913], [2.166, 8.305, 12.888], [0.823, 3.657, 5.54], [2.435, 6.845, 13.462], [6.088, 1.28, 9.873], [8.242, 9.904, 11.952], [7.648, 5.53, 10.977], [2.629, 0.831, 10.343], [3.788, 9.513, 8.082], [1.086, 4.467, 7.99], [6.609, 2.054, 5.43], [2.963, 7.455, 6.112], [2.656, 5.111, 9.912], [4.731, 3.863, 5.804], [3.287, 10.009, 9.577], [4.259, 5.059, 9.627], [4.02, 1.155, 5.276], [1.72, 3.18, 14.932], [8.779, 7.839, 13.328], [3.923, 6.848, 14.133], [8.201, 5.135, 7.111], [9.337, 1.757, 5.682], [6.716, 5.608, 6.542], [9.892, 1.416, 11.49], [8.079, 3.522, 7.139], [2.84, 0.066, 7.314], [6.01, 0.874, 8.304], [5.088, 6.267, 10.332], [5.057, 2.26, 5.962], [9.622, 5.495, 6.341], [10.118, 2.997, 11.229], [9.151, 0.555, 12.619], [3.342, 8.028, 7.589], [1.396, 0.926, 5.234], [5.08, 5.308, 6.529], [8.289, 7.777, 14.858], [6.207, 6.144, 11.504], [7.493, 1.018, 7.625], [1.306, 6.4, 14.503], [3.598, 0.146, 14.149], [1.676, 6.366, 6.129], [4.929, 3.673, 10.1], [5.108, 6.71, 15.201], [9.948, 3.172, 9.615], [4.261, 6.503, 5.731], [1.738, 0.241, 11.553], [3.75, 2.454, 17.424], [0.707, 5.04, 6.478], [8.108, 8.288, 11.892], [0.707, 1.94, 7.506], [3.832, 1.538, 11.134], [5.08, 1.998, 7.575], [8.288, 1.54, 13.579], [8.83, 4.534, 21.978], [1.579, 7.552, 19.738], [8.803, 7.396, 19.754], [3.578, 1.947, 23.084], [7.078, 1.948, 23.086], [4.799, 7.578, 16.487], [5.328, 5.896, 23.459], [5.476, 8.76, 17.94], [9.016, 6.498, 15.583], [8.799, 2.068, 19.49], [3.221, 3.283, 14.283], [0.648, 6.206, 16.304], [0.074, 8.671, 21.702], [8.831, 3.092, 23.508], [3.578, 8.67, 21.699], [5.207, 2.029, 19.533], [5.537, 2.173, 15.239], [3.582, 5.948, 21.5], [7.208, 7.683, 17.848], [10.331, 5.126, 17.851], [7.073, 8.669, 21.701], [8.823, 9.783, 21.986], [7.076, 5.95, 21.5], [8.824, 0.648, 23.458], [1.705, 4.925, 19.764], [0.023, 6.33, 19.475], [5.326, 9.786, 21.988], [7.083, 3.42, 21.692], [1.827, 3.09, 23.502], [1.737, 8.887, 17.869], [5.416, 10.053, 19.735], [1.912, 10.11, 13.377], [8.776, 4.773, 19.796], [0.079, 5.951, 21.499], [5.331, 4.536, 21.977], [5.327, 0.651, 23.465], [0.075, 7.193, 23.088], [3.574, 8.564, 18.627], [3.577, 7.194, 23.088], [1.724, 10.142, 19.782], [8.822, 8.338, 23.513], [2.084, 2.142, 19.587], [0.167, 1.08, 19.43], [1.251, 9.26, 15.702], [7.081, 6.206, 19.399], [0.077, 1.947, 23.082], [1.826, 5.894, 23.455], [3.581, 3.418, 21.69], [1.827, 0.648, 23.455], [0.074, 0.699, 21.499], [5.311, 10.418, 16.51], [7.029, 1.019, 19.48], [7.073, 7.194, 23.09], [8.846, 10.079, 19.902], [8.942, 3.582, 18.091], [1.826, 9.782, 21.983], [8.798, 8.842, 18.286], [3.339, 6.598, 19.328], [7.326, 10.296, 17.864], [0.248, 2.613, 18.027], [1.651, 4.23, 16.227], [7.06, 4.972, 17.632], [3.584, 0.699, 21.501], [1.826, 8.337, 23.511], [3.545, 0.763, 19.319], [9.076, 3.722, 12.24], [7.074, 0.7, 21.502], [0.079, 3.42, 21.688], [5.324, 8.341, 23.517], [1.83, 4.534, 21.977], [8.827, 5.896, 23.457], [5.329, 3.094, 23.503], [8.605, 9.129, 15.72], [5.308, 3.63, 18.23], [8.886, 1.44, 16.067], [2.036, 3.638, 18.175], [0.308, 3.339, 14.168], [5.747, 4.647, 19.88], [5.414, 5.105, 15.49], [1.618, 1.584, 15.439], [6.948, 1.037, 16.177], [8.85, 3.991, 16.017], [5.517, 5.328, 12.698], [3.72, 4.869, 18.207], [6.95, 2.434, 17.725], [2.853, 0.128, 17.476], [5.864, 2.53, 12.31], [-0.087, 10.299, 17.815], [5.329, 7.18, 19.447], [7.52, 5.202, 15.761], [8.944, 3.23, 13.978], [5.268, 3.682, 13.808], [2.183, 6.856, 17.341], [3.713, 1.074, 15.846], [10.295, 0.083, 15.748], [-0.122, 7.71, 17.694]]}, "run_times": ["melt and quench of 2 cells with the learned potential PET-MAD, 64 runs (168 atoms): 2,033 to 5,583 s each on 4 vCPUs (AMD EPYC, Intel Xeon).", "r²SCAN relaxation, 127 runs (168 atoms): 109 to 1,089 s each on 16 vCPUs (AMD EPYC, Intel Xeon).", "HSE06 single point, 3 runs (168 atoms): 490 to 1,494 s each on 16 vCPUs (AMD EPYC, Intel Xeon)."]}